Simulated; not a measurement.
{"formula": "Cs2Pb3Br8", "space_group": "C2/m", "property": "band gap under pressure", "method": {"name": "r²SCAN+rVV10, from cells of slightly less and more volume with the shape and atoms relaxed, at 0 K", "program": "dft", "known_error": "In our tests of r²SCAN on nine mostly stiff crystals without moments, the gap's dE/d ln V was on average 1.0 eV from the measured one and its dE/dP 7 meV per GPa, though a soft crystal's error per GPa can be many times that."}, "notes": ["The slopes leave out spin–orbit coupling, which can change them.", "The remaining notes are on the crystal's structure and ground state.", "Without spin–orbit coupling, the gap in r²SCAN+rVV10 of a halide of Tl or Pb is typically about 10% too narrow.", "With spin–orbit coupling a gap in r²SCAN+rVV10 is usually too narrow, so it needn't be nearer the real one than the gap without."], "caution": "Some of these results are doubtful; see the notes after them.", "structure": {"cell": {"a": 17.147, "b": 8.809, "c": 7.783, "beta": 107.71}, "sites": [["Cs", "4i", 0.2636, 0, 0.8246], ["Pb", "2a", 0, 0, 0], ["Pb", "4h", 0, 0.2573, 0.5], ["Br", "4i", 0.106, 0, 0.3949], ["Br", "4i", 0.3862, 0, 0.5319], ["Br", "8j", 0.1024, 0.2368, 0.891]], "relaxed_in": "r²SCAN+rVV10", "starting_structure": "a calculated one from the Alexandria database"}, "values": {"gap_slope_with_pressure_meV_per_GPa": 82.4, "gap_slope_with_log_volume_eV": -0.94, "least_direct_gap_slope_with_log_volume_eV": -0.94, "hydrostatic_bulk_modulus_GPa": 11.4}, "ground_state": {"method": "r²SCAN+rVV10", "program": "dft", "energy_above_hull_meV_per_atom": 65, "band_gap_eV": 3.42, "band_gap_with_spin_orbit_eV": 2.91, "magnetic_order": "none"}, "notes_on_the_results": {"notes": ["With 2% less and more volume (steps of 0.02 in ln V), and the shape and atoms relaxed, the pressure changes by +0.23 and −0.23 GPa, which is a bulk modulus of 11.4 GPa. Each 1% of volume changes a by 0.48%, b by 0.61% and c by −0.05%, and the angles too.", "The r²SCAN+rVV10 gap changes by +18 meV when squeezed and by −19 meV when stretched, so dE/d ln V is −0.94 eV and dE/dP is 82.4 meV per GPa.", "The gap stays direct, so the least direct gap has nearly the same slope.", "In this method a strain lowers the structure's energy, so it is mechanically unstable, and these results are for it with its symmetry kept.", "A slope of under 1 eV in the volume is within the method's error, so even its sign is unsure."]}, "run_times": {"this_property": ["r²SCAN+rVV10 relaxation in a fixed cell, 9 runs (13 atoms, 75 k-points): from 11 s (1 step) to 32 s (4 steps) on 16 vCPUs, summing to 3.0 min.", "r²SCAN+rVV10 single point with band energies, 3 runs (13 atoms, 24 k-points, bands at 34 k-points): 4 to 12 s each on 16 vCPUs, summing to 22 s.", "Together these used 53 vCPU-minutes."]}}